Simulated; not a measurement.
{"formula": "K3Re2NCl10", "space_group": "I4/mmm", "property": "electric field gradients and quadrupole couplings", "method": {"name": "r²SCAN+rVV10", "program": "dft", "known_error": "In our tests on 74 crystals, none a known magnet or with a U, 83 quadrupole couplings lay typically 10% from the measured ones, but small ones can be far off, and in four salts with nearly degenerate d orbitals Fe's Mössbauer splittings were mostly 1.6 to 3 times too large."}, "notes": ["The gradients are for atoms at rest. Vzz is the tensor's principal value of largest size. A coupling is the size of eQVzz/h, for the isotope's tabulated quadrupole moment Q (Stone, IAEA, INDC(NDS)-0833, 2021). A site's number counts its element's sites in the structure's order. The gradients are calculated with harder PAW data than usual, which can change the gradients at elements other than Re by about a tenth.", "Spin–orbit coupling is left out, which can move the gradients at and beside Re. In our tests it moved some heavy elements' by next to nothing, and Bi's in Bi₂Se₃ by over half.", "The gradients are those of the magnetic state, whose order, uneven filling of the orbitals or slight distortion can give a site a gradient or an asymmetry that the structure's symmetry forbids. Where it makes a site's atoms differ, the largest is given. An NQR line leaves out the hyperfine field of that order, which would split it.", "The remaining notes are on the crystal's structure and ground state.", "Without a U, the gap in r²SCAN+rVV10 of a compound with moments on an open d shell can be several times too narrow.", "With spin–orbit coupling a gap in r²SCAN+rVV10 is usually too narrow, so it needn't be nearer the real one than the gap without.", "The magnetic orders were compared without spin–orbit coupling, which is strong on Re, and can change which is lowest.", "r²SCAN+rVV10 can choose the wrong magnetic order, or give one to a crystal that really has none."], "caution": "The crystal's structure or ground state is in some doubt; see the notes after the results.", "structure": {"cell": {"a": 6.912, "c": 17.307}, "sites": [["K", "2a", 0, 0, 0], ["K", "4d", 0, 0.5, 0.25], ["Re", "4e", 0, 0, 0.3964], ["N", "2b", 0, 0, 0.5], ["Cl", "4e", 0, 0, 0.2546], ["Cl", "16m", 0.2402, 0.2402, 0.3872]], "relaxed_in": "r²SCAN+rVV10", "starting_structure": "a calculated one, made by putting other elements into a structure from the Materials Project or the Crystallography Open Database and relaxing it with the learned potential PET-OMat"}, "values": {"sites": {"K1": {"Vzz_1e21_V_per_m2": 0.54, "asymmetry": 0.0, "isotope": "39K", "quadrupole_coupling_size_MHz": 0.785, "highest_NQR_line_MHz": 0.392}, "K2": {"Vzz_1e21_V_per_m2": -0.028, "asymmetry": 0.19, "isotope": "39K", "quadrupole_coupling_size_MHz": 0.042, "highest_NQR_line_MHz": 0.021}, "Re": {"Vzz_1e21_V_per_m2": -21.2, "asymmetry": 0.0, "Vzz_axis": "along c (towards a neighbouring N)", "isotope": "187Re", "quadrupole_coupling_size_MHz": 997, "highest_NQR_line_MHz": 299}, "N": {"Vzz_1e21_V_per_m2": -5.45, "asymmetry": 0.0, "isotope": "14N", "quadrupole_coupling_size_MHz": 2.69, "highest_NQR_line_MHz": 2.02}, "Cl1": {"Vzz_1e21_V_per_m2": 10.0, "asymmetry": 0.01, "isotope": "35Cl", "quadrupole_coupling_size_MHz": 19.8, "highest_NQR_line_MHz": 9.9}, "Cl2": {"Vzz_1e21_V_per_m2": 15.9, "asymmetry": 0.06, "isotope": "35Cl", "quadrupole_coupling_size_MHz": 31.4, "highest_NQR_line_MHz": 15.7}}}, "ground_state": {"method": "r²SCAN+rVV10", "program": "dft", "energy_above_hull_meV_per_atom": 2, "magnetic_order": "antiferromagnetic"}, "notes_on_the_results": {"notes": ["By Löwdin's projections, Re's d orbitals hold 5.20 electrons, and dxy + dx²−y² − (dxz + dyz)/2 − dz² is +0.12, with z along the axis of Vzz. These counts move charge from anions to cations, so they compare only between sites with like neighbours, and to about 0.03 electron. A positive imbalance makes Vzz more positive, but uneven p orbitals, which aren't counted, often outweigh it.", "The remaining notes are on the crystal's structure and ground state.", "The ground state's band edges weren't searched for again with spin–orbit coupling, so its gap with that may be too wide."]}, "run_times": {"this_property": ["r²SCAN+rVV10 single point with electric field gradients (32 atoms, 64 k-points, spin-polarised, 800 eV cutoff): 2.8 min on 16 vCPUs (Intel Xeon).", "r²SCAN+rVV10 single point (32 atoms, 64 k-points, spin-polarised): 64 s on 16 vCPUs (Intel Xeon).", "Together these used 61 vCPU-minutes."]}}